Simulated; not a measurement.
{"formula": "HfZr3Ni2", "space_group": "Fmm2", "property": "plasma frequency and Fermi velocity", "method": {"name": "r²SCAN", "program": "The DFT code and BoltzTraP2 26.3.1", "known_error": "In our tests on 28 metals, its plasma frequencies missed the measured ones by 13% in the median and were mostly too high, most of all in the magnets Fe and FeSn, at 1.7 and 2.6 times the measured."}, "notes": ["BoltzTraP2 interpolated the bands from 2197 irreducible k-points. The sums over the Fermi surface are at 300 K, without spin–orbit coupling. The plasma frequency is Drude's, unscreened. All electrons are taken to have one mean free path λ, which isn't calculated. Correlations that make electrons heavier are left out."], "values": {"plasma_frequency_eV": 2.73, "rms_fermi_velocity_1e5_m_per_s": 2.42, "resistivity_times_mean_free_path_1e-16_ohm_m2": 17.3, "lowest_plasma_frequency_eV": 2.53, "highest_plasma_frequency_eV": 3.05, "resistivity_times_mean_free_path_along_best_axis_1e-16_ohm_m2": 13.9, "resistivity_times_mean_free_path_along_worst_axis_1e-16_ohm_m2": 19.8}, "structure": {"cell": {"a": 5.224, "b": 8.892, "c": 9.376}, "sites": [["Hf", "4a", 0, 0, 0], ["Zr", "4a", 0, 0, 0.3239], ["Zr", "8c", 0, 0.1655, 0.6618], ["Ni", "8b", 0.25, 0.25, 0.4129]], "relaxed_in": "r²SCAN", "starting_structure": "a calculated one from the Open Quantum Materials Database"}, "ground_state": {"method": "r²SCAN", "program": "dft", "energy_above_hull_meV_per_atom": 11, "magnetic_order": "none"}, "notes_on_the_results": {"notes": ["The plasma frequency is 3.05 eV along b, 2.58 along c and 2.53 along a, with a root mean square of 2.73. On their own k-mesh, these sums have 0.88 states per eV and atom at the Fermi level.", "The resistivity times λ is 13.9 × 10⁻¹⁶ Ω m² along b, 19.6 along a and 19.8 along c, with a harmonic mean of 17.3."]}, "run_times": {"this_property": ["r²SCAN single point with band energies (6 atoms, 432 k-points, bands at 125 k-points): 28 s on 4 vCPUs (AMD EPYC).", "r²SCAN single point with band energies, 7 runs (6 atoms, 432 k-points): from 14 s (bands at 320 k-points) to 29 s (bands at 1,098 k-points) on 16 vCPUs (AMD EPYC), summing to 2.4 min.", "BoltzTraP2, band interpolation and Boltzmann transport, 4 runs (6 atoms, 7 bands): from 5 s (125 irreducible k-points) to 37 s (2,197 irreducible k-points) on 4 vCPUs (AMD EPYC), summing to 58 s.", "Together these used 44 vCPU-minutes."]}}